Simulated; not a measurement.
{"formula": "Tb3SbO7", "space_group": "Cmcm", "property": "electronic permittivity and Born charges", "method": {"name": "HSE06 perturbation theory, with the ions held, on the structure from r²SCAN", "program": "our DFT code", "known_error": "In our tests of HSE06 on 19 crystals without moments, the electronic permittivity was typically 2% from the measured one, and at worst 35% too low, but no tested crystal had 4f in the core."}, "notes": ["The indices and the reflectance, at normal incidence, hold well below the gap and above the vibrations, and the polarisability is by Clausius and Mossotti's relation. A single permittivity is a mean over directions, and the single index and the reflectance follow from the mean electronic permittivity. The principal indices are listed lowest first, and the birefringence is their spread.", "Tensors have x along a and y in the plane of a and b, and a Born tensor is that of the atom at its site's listed position, with a row for each direction of the field. An element's sites are numbered in the structure's order.", "The structure's stability wasn't tested in HSE06.", "The values leave out spin–orbit coupling.", "The remaining notes are on the crystal's structure and ground state.", "Tb is calculated as trivalent, with its 4f electrons held in the core, so their moment and levels are left out. Its PAW file is pslibrary's, regenerated with an added f projector that was set by agreement with VASP.", "Tb's filled 4f level can really lie above the anions' bands, and narrow the gap greatly.", "The gap in r²SCAN is usually too narrow, unless a real 4f level lies inside it.", "The ground state's values with spin–orbit coupling are our DFT code's without it, plus the changes that VASP finds in r²SCAN, since our DFT code can't add it with our PAW files that hold 4f electrons in the core."], "caution": "Some of these results are doubtful; see the notes after them.", "values": {"electronic_permittivity": 3.8, "refractive_index": 1.95, "principal_refractive_indices": [1.945, 1.95, 1.953], "birefringence": 0.008, "reflectance_below_the_gap": 0.104, "electronic_polarisability_Å3_per_formula_unit": 16.9, "electronic_permittivity_tensor": [[3.8, 0, 0], [0, 3.81, 0], [0, 0, 3.78]], "born_charges_e": [{"site": "Tb1", "mean": 3.93, "tensor": [[3.73, 0, 0], [0, 3.71, 0.13], [0, 0.05, 4.36]]}, {"site": "Tb2", "mean": 3.86, "tensor": [[3.76, 0.18, 0], [0.31, 4.06, 0], [0, 0, 3.76]]}, {"site": "Sb", "mean": 4.84, "tensor": [[4.95, 0, 0], [0, 4.75, -0.35], [0, -0.71, 4.82]]}, {"site": "O1", "mean": -2.63, "tensor": [[-2.72, 0, 0], [0, -2.75, 0], [0, 0, -2.42]]}, {"site": "O2", "mean": -2.27, "tensor": [[-1.72, 0, 0], [0, -2.04, 0], [0, 0, -3.05]]}, {"site": "O3", "mean": -2.61, "tensor": [[-2.83, 0, 0], [0, -2.43, 0], [0, 0, -2.55]]}, {"site": "O4", "mean": -2.25, "tensor": [[-2.23, 0.42, -0.1], [0.4, -2.34, 0.14], [-0.17, 0.21, -2.17]]}]}, "structure": {"cell": {"a": 7.447, "b": 10.536, "c": 7.49}, "sites": [["Tb", "4a", 0, 0, 0], ["Tb", "8g", 0.2338, 0.2663, 0.25], ["Sb", "4b", 0, 0.5, 0], ["O", "4c", 0, 0.1365, 0.25], ["O", "4c", 0, 0.4324, 0.25], ["O", "4c", 0, 0.8701, 0.25], ["O", "16h", 0.1955, 0.3759, 0.5299]], "relaxed_in": "r²SCAN", "starting_structure": "a calculated one from the Materials Project"}, "ground_state": {"method": "r²SCAN", "program": "our DFT code", "energy_above_hull_meV_per_atom": 0, "magnetic_order_without_4f_moments": "none"}, "notes_on_the_results": {"notes": ["The field's k-mesh was a little too coarse. So HSE06's response is corrected by two thirds of the change that r²SCAN shows from that mesh to a converged one, since HSE06's electronic permittivity changed by about that share in our tests. Uncorrected, the mean electronic permittivity is 3.75.", "The remaining notes are on the crystal's structure and ground state.", "Learned potentials relaxed some other structures of this formula and put them higher, and DFT didn't calculate them, so one may still be lower."]}, "run_times": {"this_property": ["Our DFT code, HSE06 single point (22 atoms, 8 k-points): 37 s on 16 vCPUs (Intel Xeon).", "Our DFT code, HSE06 DFPT permittivity and Born charges with their ground state (22 atoms, 8 k-points): 4.8 min on 16 vCPUs (Intel Xeon).", "Our DFT code, r²SCAN DFPT permittivity and Born charges with their ground state (22 atoms, 8 k-points): 1.8 min on 4 vCPUs (Intel Xeon).", "Our DFT code, r²SCAN DFPT permittivity and Born charges with their ground state (22 atoms, 36 k-points, 144-point k-mesh for the field's response in a reduced basis): 2.8 min on 16 vCPUs (AMD EPYC).", "Together these used 2.3 vCPU-hours."]}}